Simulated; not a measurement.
{"formula": "RbNa2NpI6", "space_group": "R3", "property": "electric field gradients and quadrupole couplings", "method": {"name": "r²SCAN+U (U = 1 eV on Np)", "program": "dft", "known_error": "In our tests on 74 crystals, none a known magnet or with a U, 83 quadrupole couplings lay typically 10% from the measured ones, but small ones can be far off, and in four salts with nearly degenerate d orbitals Fe's Mössbauer splittings were mostly 1.6 to 3 times too large."}, "notes": ["The gradients are for atoms at rest. Vzz is the tensor's principal value of largest size. A coupling is the size of eQVzz/h, for the isotope's tabulated quadrupole moment Q (Stone, IAEA, INDC(NDS)-0833, 2021). A site's number counts its element's sites in the structure's order.", "Spin–orbit coupling is left out, which can move the gradients at and beside Np and I. In our tests it moved some heavy elements' by next to nothing, and Bi's in Bi₂Se₃ by over half.", "The gradients are those of the magnetic state, whose order, uneven filling of the orbitals or slight distortion can give a site a gradient or an asymmetry that the structure's symmetry forbids. Where it makes a site's atoms differ, the largest is given. An NQR line leaves out the hyperfine field of that order, which would split it.", "The remaining notes are on the crystal's structure and ground state.", "The ground state's moments on neptunium are the spins alone, without the orbital moments that spin–orbit coupling brings. The real moments on neptunium, and their order, may be quite different, or they may vanish.", "r²SCAN+U can choose the wrong magnetic order, or give one to a crystal that really has none."], "caution": "Some of these results are doubtful; see the notes after them.", "structure": {"cell": {"a": 8.211, "c": 22.736}, "sites": [["Rb", "3a", 0, 0, 0], ["Na", "3a", 0, 0, 0.1934], ["Na", "3a", 0, 0, 0.7071], ["Np", "3a", 0, 0, 0.5191], ["I", "9b", 0.009, 0.3376, 0.1128], ["I", "9b", 0.0758, 0.7293, 0.2746]], "relaxed_in": "r²SCAN+U (U = 1 eV on Np)", "starting_structure": "a calculated one from the Alexandria database"}, "values": {"sites": {"Rb": {"Vzz_1e21_V_per_m2": 1.21, "asymmetry": 0.0, "isotope": "87Rb", "quadrupole_coupling_size_MHz": 3.91, "highest_NQR_line_MHz": 1.96}, "Na1": {"Vzz_1e21_V_per_m2": 0.018, "asymmetry": 0.0, "isotope": "23Na", "quadrupole_coupling_size_MHz": 0.045, "highest_NQR_line_MHz": 0.022}, "Na2": {"Vzz_1e21_V_per_m2": -0.075, "asymmetry": 0.0, "isotope": "23Na", "quadrupole_coupling_size_MHz": 0.188, "highest_NQR_line_MHz": 0.094}, "Np": {"Vzz_1e21_V_per_m2": null}, "I1": {"Vzz_1e21_V_per_m2": 12.8, "asymmetry": 0.77, "Vzz_axis": "towards a neighbouring Np", "isotope": "127I", "quadrupole_coupling_size_MHz": 213, "highest_NQR_line_MHz": 58.5}, "I2": {"Vzz_1e21_V_per_m2": -10.4, "asymmetry": 0.87, "Vzz_axis": "at 86° to its shortest bond (to Np)", "isotope": "127I", "quadrupole_coupling_size_MHz": 173, "highest_NQR_line_MHz": 46.8}}}, "ground_state": {"method": "r²SCAN+U", "program": "dft", "energy_above_hull_meV_per_atom": 28, "magnetic_order": "ferromagnetic", "kind_of_order_is_decided_in_this_method": false}, "notes_on_the_results": {"notes": ["In 10²¹ V/m², Vzz comes out as −5.22 (asymmetry 0.00) at Np. That isn't given as a value, since the f shell may be partly filled, and this calculation can't be relied on for which of its orbitals are filled.", "By Löwdin's projections, I1's p orbital along the axis of Vzz holds 1.76 electrons, and the two across it 1.88 each on average; I2's p orbital along the axis of Vzz holds 1.89 electrons, and the two across it 1.81 each on average. These counts move charge from anions to cations, so they compare only between sites with like neighbours, and to about 0.03 electron. In our tests an imbalance of under 0.2 electron followed the gradient poorly.", "Where the asymmetry is near 1, Vzz's sign and axis say little.", "The remaining notes are on the crystal's structure and ground state.", "The magnetic order is undecided, since the lowest states are too close to rank with confidence. The spins lie 8.2 Å or more apart and hardly couple, so they would be paramagnetic at all but the lowest temperatures.", "The gap depends on the order: in r²SCAN+U and on the same k-points, another state, with opposed spins and no net moment, has a gap that is 0.06 eV wider.", "The electrons with a U may settle in several states, and this is the lowest that a search found in this cell."]}, "run_times": {"this_property": ["r²SCAN+U single point with electric field gradients (10 atoms, 108 k-points, spin-polarised): 45 s on 16 vCPUs (Intel Xeon).", "r²SCAN+U single point (10 atoms, 108 k-points, spin-polarised): 45 s on 16 vCPUs (Intel Xeon).", "Together these used 24 vCPU-minutes."]}}